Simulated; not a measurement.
{"formula": "Sc3Ni2Ge4", "space_group": "C2/m", "property": "plasma frequency and Fermi velocity", "method": {"name": "r²SCAN", "program": "The DFT code and BoltzTraP2 26.3.1", "known_error": "In our tests on 28 metals, its plasma frequencies missed the measured ones by 13% in the median and were mostly too high, most of all in the magnets Fe and FeSn, at 1.7 and 2.6 times the measured."}, "notes": ["BoltzTraP2 interpolated the bands from 1014 irreducible k-points. The sums over the Fermi surface are at 300 K, without spin–orbit coupling. The plasma frequency is Drude's, unscreened. All electrons are taken to have one mean free path λ, which isn't calculated. Correlations that make electrons heavier are left out."], "values": {"plasma_frequency_eV": 2.8, "rms_fermi_velocity_1e5_m_per_s": 3.73, "resistivity_times_mean_free_path_1e-16_ohm_m2": 24.7, "lowest_plasma_frequency_eV": 1.88, "highest_plasma_frequency_eV": 3.23, "resistivity_times_mean_free_path_along_best_axis_1e-16_ohm_m2": 19.7, "resistivity_times_mean_free_path_along_worst_axis_1e-16_ohm_m2": 49.5}, "structure": {"cell": {"a": 10.229, "b": 3.968, "c": 7.672, "beta": 107.5}, "sites": [["Sc", "2a", 0, 0, 0], ["Sc", "4i", 0.3738, 0, 0.3088], ["Ni", "4i", 0.3038, 0, 0.6243], ["Ge", "4i", 0.081, 0, 0.3935], ["Ge", "4i", 0.2953, 0, 0.9261]], "relaxed_in": "r²SCAN", "starting_structure": "a calculated one from the Alexandria database"}, "ground_state": {"method": "r²SCAN", "program": "dft", "energy_above_hull_meV_per_atom": 0, "magnetic_order": "none"}, "notes_on_the_results": {"notes": ["The plasma frequency is 3.23 eV along b, 3.10 at 6° from a and 1.88 at 6° from the normal to the ab plane, with a root mean square of 2.80. On their own k-mesh, these sums have 0.36 states per eV and atom at the Fermi level.", "The resistivity times λ is 19.7 × 10⁻¹⁶ Ω m² at 7° from a, 19.9 along b and 49.5 at 7° from the normal to the ab plane, with a harmonic mean of 24.7."]}, "run_times": {"this_property": ["r²SCAN single point with band energies, 5 runs (9 atoms, 375 k-points): from 9 s (bands at 134 k-points) to 20 s (bands at 1,014 k-points) on 16 vCPUs (AMD EPYC), summing to 75 s.", "BoltzTraP2, band interpolation and Boltzmann transport, 3 runs (9 atoms): from 3 s (5 bands, 134 irreducible k-points) to 6 s (6 bands, 1,014 irreducible k-points) on 4 vCPUs (AMD EPYC), summing to 12 s.", "Together these used 21 vCPU-minutes."]}}